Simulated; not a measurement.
{"formula": "WMoSe3S", "space_group": "P3m1", "property": "lattice thermal conductivity", "of": {"temperature_K": 300}, "method": {"name": "the phonons' Boltzmann equation with three-phonon, four-phonon and isotope scattering, and wave-like tunnelling between branches, on forces from r²SCAN+rVV10", "program": "The DFT code, phono3py 4.13 and FourPhonon 1.3, with our own scripts for the force constants", "known_error": "In our test of r²SCAN+rVV10 near 300 K on 14 crystals of layers or chains, and none of molecules, it was typically a factor of 1.4 from the measured value, and mostly too high."}, "notes": ["W and Mo are ordered here on sites with like surroundings, over which a real sample may mix them at random. The conductivity is the ordered model's. Scattering by disorder is left out, so the disordered alloy's may be several times lower, above all where it mixes unlike masses.", "The conductivity is a mean over directions, for the perfect lattice as it is at 0 K, whether or not that survives to this temperature.", "The force constants were fitted to the forces in 118 randomly displaced supercells, with Born charges found by perturbation theory with r²SCAN.", "Across weak bonds the value is the least sure: in three layered crystals, other random supercells moved it by 11 to 24%, and the ratio of the best direction to the worst by up to 37%.", "The strongest bonds set the cubic forces' share, which says little of a loosely held atom.", "The carriers' medians are weighted by the heat that each mode carries, and that of the free path needn't be the product of the other two. These medians follow whichever modes still carry the heat, so more scattering can raise them.", "The carriers' speed along a direction is only its part that way, and the figures that name no direction are of the mean.", "Branches are counted from the lowest at each wavevector.", "The phonons' mesh has 675 wavevectors, and a listed mode's share of the heat is that of all its equivalent wavevectors together. The modes nearest Γ also stand for the longer waves that the mesh misses, so their shares, and those of the lowest frequencies, depend on the mesh.", "The grains' walls are taken to scatter every phonon. The values by axis within one grain include tunnelling.", "An element's sites are numbered in the order in which the structure lists them.", "Wavevectors q are in the reciprocal axes of the conventional cell.", "The values leave out spin–orbit coupling."], "caution": "The crystal's structure or ground state is in some doubt; see the notes after the results.", "values": {"conductivity_W_per_m_K": 46, "conductivity_by_axis_W_per_m_K": {"a": 68, "b": 68, "c": 1.3}, "isotopically_pure_conductivity_W_per_m_K": 52, "conductivity_in_100_nm_grains_W_per_m_K": 17, "conductivity_by_axis_within_one_100_nm_grain_W_per_m_K": {"a": 26, "b": 26, "c": 0.39}, "frequency_below_which_heat_is_carried_in_100_nm_grains_cm-1": {"50%": 92, "90%": 139}, "percent_of_heat_by_the_lowest_three_branches_in_100_nm_grains": 24, "lattice_thermal_diffusivity_mm2_per_s": 25, "isochoric_heat_capacity_MJ_per_m3_K": 1.87, "heat_carriers": {"median_free_path_nm": 200, "median_speed_km_per_s": 2.8, "median_lifetime_ps": 53, "percent_of_heat_capacity_that_carries_half_the_heat": 4.0}, "heat_carriers_along_the_best_direction": {"median_speed_km_per_s": 2.4, "median_lifetime_ps": 53, "percent_of_heat_capacity_that_carries_half_the_heat": 2.6}, "heat_carriers_along_the_worst_direction": {"median_speed_km_per_s": 1.4, "median_lifetime_ps": 150, "percent_of_heat_capacity_that_carries_half_the_heat": 0.05}, "frequency_below_which_heat_is_carried_cm-1": {"50%": 76, "90%": 126}, "percent_of_heat_by_frequency_cm-1": {"0 to 40": 14, "40 to 60": 21, "60 to 80": 17, "80 to 100": 15, "100 to 120": 18, "120 to 140": 11, "over 140": 5}, "percent_of_heat_by_branch": {"1": 8, "2": 8, "3": 6, "4": 8, "5": 7, "6": 6, "7 to 36": 57}, "modes_that_carry_the_most_heat": [{"branch": 8, "at": "q = (1/15, 0, 0)", "equivalent_wavevectors": 6, "frequency_cm-1": 40, "speed_km_per_s": 4.2, "lifetime_ps": 100, "percent_of_heat": 1.5}, {"branch": 10, "at": "q = (0, 1/15, 1/3)", "equivalent_wavevectors": 6, "frequency_cm-1": 43, "speed_km_per_s": 4.9, "lifetime_ps": 120, "percent_of_heat": 1.2}, {"branch": 9, "at": "q = (1/15, 1/15, 1/3)", "equivalent_wavevectors": 12, "frequency_cm-1": 64, "speed_km_per_s": 4.0, "lifetime_ps": 84, "percent_of_heat": 1.2}, {"branch": 10, "at": "q = (1/15, 0, 1/3)", "equivalent_wavevectors": 6, "frequency_cm-1": 43, "speed_km_per_s": 4.8, "lifetime_ps": 110, "percent_of_heat": 1.1}, {"branch": 2, "at": "q = (1/15, 0, 0)", "equivalent_wavevectors": 6, "frequency_cm-1": 26, "speed_km_per_s": 3.1, "lifetime_ps": 140, "percent_of_heat": 1.1}, {"branch": 10, "at": "q = (1/15, 2/15, 1/3)", "equivalent_wavevectors": 12, "frequency_cm-1": 101, "speed_km_per_s": 3.8, "lifetime_ps": 69, "percent_of_heat": 1.0}, {"branch": 10, "at": "q = (2/15, 1/15, 0)", "equivalent_wavevectors": 12, "frequency_cm-1": 101, "speed_km_per_s": 3.8, "lifetime_ps": 69, "percent_of_heat": 1.0}, {"branch": 10, "at": "q = (2/15, 1/15, 1/3)", "equivalent_wavevectors": 12, "frequency_cm-1": 101, "speed_km_per_s": 3.8, "lifetime_ps": 68, "percent_of_heat": 1.0}], "heat_capacity_weighted_anharmonic_linewidth_percent_of_frequency": 0.24, "cubic_forces_at_classical_thermal_displacements_percent_of_harmonic": 12, "four_phonon_percent_of_heat_carrying_phonons_scattering": 3, "tunnelling_percent_of_conductivity": 0}, "structure": {"cell": {"a": 3.267, "c": 25.938}, "sites": [["W", "1a", 0, 0, 0], ["W", "1b", "1/3", "2/3", 0.2461], ["Mo", "1a", 0, 0, 0.5004], ["Mo", "1b", "1/3", "2/3", 0.7541], ["Se", "1a", 0, 0, 0.1815], ["Se", "1a", 0, 0, 0.3108], ["Se", "1a", 0, 0, 0.6897], ["Se", "1a", 0, 0, 0.8185], ["Se", "1b", "1/3", "2/3", 0.4359], ["Se", "1b", "1/3", "2/3", 0.5648], ["S", "1b", "1/3", "2/3", 0.059], ["S", "1b", "1/3", "2/3", 0.941]], "relaxed_in": "r²SCAN+rVV10", "starting_structure": "a calculated one from the Alexandria database"}, "ground_state": {"method": "r²SCAN+rVV10", "program": "dft", "energy_above_hull_meV_per_atom": 11, "magnetic_order": "none"}, "notes_on_the_results": {"notes": ["The conductivity would be 4% higher without four-phonon scattering, and 22% lower in the relaxation-time approximation.", "Our own correction for the longest sound waves, which phono3py's mesh samples poorly, gives 4% of the conductivity.", "By the fitted force constants, the lowest optical mode at Γ is 16 cm⁻¹, moving the atoms mostly perpendicular to c, with 53% of its kinetic energy on Se (14% on Se3 and 14% on Se4), 30% on W (29% on W2) and 17% on Mo (17% on Mo2); and the lowest mode of the waves that double the cell, at A, is 9 cm⁻¹, moving the atoms mostly perpendicular to c, with 44% of its kinetic energy on W (32% on W2 and 12% on W1) and 43% on Se (14% on Se1 and 14% on Se2). Under 40 cm⁻¹ the fit can be off by tens of cm⁻¹, and can hide a weak instability. A mode can be low because its atoms are heavy, so these shares needn't show which atom is held most loosely.", "A separate calculation of its harmonic spectrum, by frozen waves, found no imaginary mode at its own wavevectors.", "The remaining notes are on the crystal's structure and ground state.", "At its size, the gap in r²SCAN+rVV10 is typically 20 to 40% too narrow, by our tests, and can be under half the real one."]}, "run_times": {"this_property": ["Drawing of randomly displaced supercells: 2 s on 4 vCPUs (AMD EPYC).", "r²SCAN+rVV10 single point, 122 runs: from 7 s (36 atoms, 9 k-points) to 56 s (60 atoms, 10 k-points) on 16 vCPUs, summing to 43 min.", "r²SCAN DFPT permittivity and Born charges with their ground state (12 atoms, 144 k-points, 441-point k-mesh for the density and further k-points of its own for the field's response): 93 s on 16 vCPUs (Intel Xeon).", "phono3py and FourPhonon, phonon Boltzmann transport with three-phonon scattering and randomly sampled four-phonon processes, after a fit of force constants to given forces (12 atoms, 675 three-phonon q-points): 5.2 min on 16 vCPUs (Intel Xeon).", "Together these used 13 vCPU-hours."]}}